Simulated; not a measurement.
{"formula": "TlCa2PuCl8", "space_group": "P2/m", "property": "magnetic ground state among collinear orders", "method": {"name": "r²SCAN+U (U = 1 eV on Pu)", "program": "dft", "known_error": "Our tests don't give its error for the magnetic order of a compound of Np or Pu, and it can choose the wrong order, or give one to a crystal that really has none."}, "notes": ["The moments are spins alone, and a site's is that within a sphere whose radius is about 0.4 of its atom's shortest bond.", "The values with spin–orbit coupling rest on a further run, with no atom moved and the spins started along c. All the others leave it out. A small change in an actinide's spin doesn't show that the coupling matters little.", "The moments on plutonium are the spins alone, without the orbital moment, which opposes the spin and is usually as large or larger. The real moments on plutonium, and their order, may be quite different, or they may vanish. With five 5f electrons plutonium's real moment is about 1 μB at most, and with six it is zero, so a larger spin here doesn't mean a larger real moment.", "With spin–orbit coupling a gap in r²SCAN+U is usually too narrow, so it needn't be nearer the real one than the gap without."], "caution": "Some of these results are doubtful; see the notes after them.", "values": {"magnetic_order": "ferromagnetic", "kind_of_order_is_decided_in_this_method": false, "net_moment_μB_per_formula_unit": 5.0, "magnetisation_T": 0.16, "site_moments_μB": {"Pu": 4.72}, "with_spin_orbit": {"sizes_of_spin_moments_μB": {"Pu": 4.56}, "net_spin_moment_μB_per_formula_unit": 4.86}, "without_it_on_the_same_k_points": {"sizes_of_spin_moments_μB": {"Pu": 4.72}, "net_spin_moment_μB_per_formula_unit": 5.0}, "list_of_orders": [{"order": "spins opposed in none of the Pu–Pu pairs at 6.46 Å, all at 6.64 Å and all at 8.62 Å", "energy_meV_per_magnetic_atom": -1.8}, {"order": "spins opposed in all of the Pu–Pu pairs at 6.46 Å, all at 6.64 Å and none at 8.62 Å", "energy_meV_per_magnetic_atom": -1.8}, {"order": "spins opposed in none of the Pu–Pu pairs at 6.46 Å, none at 6.64 Å and all at 8.62 Å", "energy_meV_per_magnetic_atom": -1.5}, {"order": "spins opposed in none of the Pu–Pu pairs at 6.46 Å, all at 6.64 Å and none at 8.62 Å", "energy_meV_per_magnetic_atom": -1.4}, {"order": "parallel spins", "energy_meV_per_magnetic_atom": 0}]}, "structure": {"cell": {"a": 6.457, "b": 8.625, "c": 6.643, "beta": 90.35}, "sites": [["Tl", "1a", 0, 0, 0], ["Ca", "2l", 0.5, 0.2457, 0.5], ["Pu", "1b", 0, 0.5, 0], ["Cl", "2m", 0.2738, 0, 0.6254], ["Cl", "2n", 0.267, 0.5, 0.6645], ["Cl", "4o", 0.2526, 0.2832, 0.1655]], "relaxed_in": "r²SCAN+U (U = 1 eV on Pu)", "starting_structure": "a calculated one from the Alexandria database"}, "ground_state": {"method": "r²SCAN+U", "program": "dft", "energy_above_hull_meV_per_atom": 58}, "notes_on_the_results": {"notes": ["By their coarse meshes of k-points, the list's energies can be several meV off.", "The magnetic order is undecided, since the lowest states are too close to rank with confidence. One of them has opposed spins and no net moment, and the values are for another.", "This is the lowest state found from eight collinear starts. The list's distances and energies, per Pu, are from rougher runs with fewer k-points, on the structure relaxed from parallel spins. With the full k-points, and relaxed only where that promised a gain, the best other state lies within 0.1 meV per Pu of it. The list leaves out further states, from −1.4 up.", "The electrons with a U may settle in several states, and this is the lowest that a search found in this cell."]}}